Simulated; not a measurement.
{"formula": "Pd5SnSi", "space_group": "P4/mmm", "property": "surface energy and work function", "of": {"face": "(0 0 1)", "terminations": ["2 Pd, with Si at 1.42 Å beneath it as cut", "PdSn, with 2 Pd at 2.05 Å beneath it as cut"]}, "method": {"name": "r²SCAN on a slab", "program": "dft", "known_error": "In our r²SCAN tests, work functions were 0.2 eV too low on average and up to 0.7 (37 faces of 16 crystals), and five elements' mean surface energies within 21% of measurement; compounds' are untested."}, "notes": ["The surface stress is rough: in our test on one face of a metal, it went from 0.8 to 1.9 N/m with the mesh and the thickness.", "The cut breaks 25.3 Pd–Pd (2.86 Å) and 25.3 Pd–Sn (2.86 Å) bonds per nm², for the two new faces together.", "The slab's two sides differ, so its energy and stress are their means, and any pair of numbers is in the order of the terminations.", "The slab is bare and stoichiometric. A learned potential (PET-OMat) chose its cut and starting positions, from which r²SCAN relaxed it, with its middle held. A reconstruction may have been missed, and no other thickness was tried.", "The values leave out spin–orbit coupling."], "structure": {"cell": {"a": 3.972, "c": 6.944}, "sites": [["Pd", "1a", 0, 0, 0], ["Pd", "4i", 0, 0.5, 0.2957], ["Sn", "1c", 0.5, 0.5, 0], ["Si", "1b", 0, 0, 0.5]], "relaxed_in": "r²SCAN", "starting_structure": "a calculated one from the Materials Project", "slab": {"atoms": 28, "thickness_A": 13.9, "surface_cell": {"a": 5.62, "b": 5.62, "gamma": 90.0}}}, "values": {"mean_surface_energy_J_per_m2": 1.44, "work_function_eV": [4.77, 4.32], "mean_tensile_surface_stress_averaged_over_directions_N_per_m": 2.2, "outer_atoms_move_out_from_slab_middle_A": [{"Pd": -0.16}, {"Pd": 0.05, "Sn": -0.06}]}, "ground_state": {"method": "r²SCAN", "program": "dft", "energy_above_hull_meV_per_atom": 0, "magnetic_order": "none"}, "notes_on_the_results": {"notes": ["Relaxing doubles the face's cell."]}, "run_times": {"this_property": ["The learned potential PET-OMat, first guess at the structure, which DFT may not use (7 atoms): 12 s on 4 vCPUs (AMD EPYC).", "The learned potential PET-OMat, screening and relaxations of candidate slabs, 3 runs (at most 112 atoms): from 41 s (1 face) to 4.0 min (13 faces) on 16 vCPUs, summing to 5.4 min.", "r²SCAN relaxation in a fixed cell, 5 runs (cell with vacuum): from 26 s (28 atoms, 49 k-points, 4 steps) to 1.9 min (56 atoms, 30 k-points, 5 steps) on 16 vCPUs (AMD EPYC), summing to 5.5 min.", "r²SCAN single point, 8 runs: from 14 s (14 atoms, 10×10×10 k-mesh) to 1.8 min (56 atoms, 56 k-points, cell with vacuum) on 16 vCPUs (AMD EPYC), summing to 7.2 min.", "r²SCAN single point, 2 runs (7 atoms): 53 s (1,904 k-points) and 73 s (1,862 k-points) on 4 vCPUs (AMD EPYC).", "Together these used 5.0 vCPU-hours.", "These runs were for 5 cuts of its faces together."]}}